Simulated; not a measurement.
{"formula": "Sr3PdP4", "space_group": "Immm", "property": "relaxed structure and formation energy", "method": {"name": "r²SCAN", "program": "dft", "known_error": "On compounds other than oxides and halides in our tests, it missed measured formation enthalpies by 0.06 eV per atom and volumes by 1.6% on average. Its competing phases and elements may have used any of our builds. Put on one zero, their energies agreed within 0.13 meV per atom in nine of ten, but about one magnetic run in fifty ended in another state."}, "notes": ["A learned potential took the relaxation's first steps, and DFT finished it. No distortion of lower symmetry was looked for, except any that an order of spins or orbitals brings, so the crystal may be unstable against one.", "The hull is built from a list of measured and predicted phases of these elements, in the same method. Most of those were relaxed by a learned potential and then loosely by DFT, which in a few left the potential's cell as it was.", "In our tests the cohesive energies of 22 transition metals missed by 0.4 eV per atom on average, and a compound carries its elements' errors in proportion.", "The states at the Fermi level are averaged over about 0.1 eV.", "A label such as Sr1 counts that element's sites, in the structure's order.", "The formation energy is relative to fcc Sr (ferromagnetic in r²SCAN, unlike the real metal; the moments lower that metal by about 8 meV per Sr atom), fcc Pd (ferromagnetic in r²SCAN, unlike the real metal; the moments lower that metal by about 10 meV per Pd atom) and black P (measured enthalpies usually start from red P or else from white P, which lies higher).", "Our list of phases has no other structure of this formula, so none was compared."], "structure": {"cell": {"a": 4.677, "b": 5.513, "c": 15.255}, "sites": [["Sr", "2a", 0, 0, 0], ["Sr", "4j", 0.5, 0, 0.31], ["Pd", "2c", 0.5, 0.5, 0], ["P", "8l", 0, 0.2967, 0.382]], "relaxed_in": "r²SCAN", "before_relaxation": {"source": "a calculated one from the Alexandria database", "space_group": "Immm", "cell": {"a": 4.675, "b": 5.537, "c": 15.322}, "sites": [["Sr", "2a", 0, 0, 0], ["Sr", "4j", 0.5, 0, 0.3104], ["Pd", "2c", 0.5, 0.5, 0], ["P", "8l", 0, 0.297, 0.3814]]}}, "values": {"formation_energy_eV_per_atom": -1.075, "energy_above_hull_meV_per_atom": 38, "cohesive_energy_eV_per_atom": 3.95, "band_gap_eV": 0.0, "states_at_fermi_level_per_eV_per_atom": 0.19, "unenhanced_sommerfeld_coefficient_mJ_per_K2_per_mol_of_atoms": 0.44, "density_g_per_cm3": 4.16, "volume_Å3_per_atom": 24.58, "magnetic_order": "none", "dimensions_of_bonding": 3, "is_polar": false, "nearest_neighbours_Å": {"P–P": 2.24, "Pd–P": 2.43, "Sr–P": 3.06}, "neighbours": {"Sr1": "8 P at 3.16 Å", "Sr2": "6 P (4 at 3.06 and 2 at 3.14 Å)", "Pd": "4 P at 2.43 Å [PdP₄ square, angles 85 to 95°]", "P": "1 P at 2.24 Å, 1 Pd at 2.43 Å (P–P–Pd 132°) and 5 Sr (2 at 3.06, 1 at 3.14 and 2 at 3.16 Å)"}, "shortest_distances_of_other_pairs_Å": {"Sr–Pd": 3.61, "Sr–Sr": 4.0}, "lowest_mixture_of_other_formulas": [{"formula": "Sr3Pd2P4", "space_group": "C2/m", "share_of_atoms": 0.562, "formation_energy_eV_per_atom": -1.087, "structure_is_from": "Alexandria"}, {"formula": "Sr3P4", "space_group": "Fdd2", "share_of_atoms": 0.438, "formation_energy_eV_per_atom": -1.147, "structure_is_from": "the Materials Project"}], "energy_above_that_mixture_meV_per_atom": 38}, "notes_on_the_results": {"notes": ["Through its 8 P, Sr1 shares faces with 2 Sr, edges with 8 Sr and 4 Pd, and corners with 8 Sr. Through its 6 P, Sr2 shares edges with 10 Sr and 2 Pd, and corners with 4 Sr (Sr–P–Sr 164°) and 2 Pd. Through its 4 P, Pd shares edges with 8 Sr, and corners with 4 Sr.", "The relaxed crystal is itself among the listed phases, one from Alexandria.", "No lower state came from starting with parallel or opposed spins.", "It has no gap, as the valence and conduction bands overlap, by at least 0.34 eV."]}, "run_times": {"relaxation_and_ground_state": ["The learned potential PET-MAD, first guess at the structure, which DFT may not use (8 atoms): 14 s on 4 vCPUs (AMD EPYC).", "r²SCAN single point, 8 runs (8 atoms): from 8 s (200 k-points, light settings) to 21 s (480 k-points) on 4 vCPUs (AMD EPYC), summing to 96 s.", "r²SCAN single point, 4 runs (16 atoms, spin-polarised, light settings): from 8 s (100 k-points) to 13 s (120 k-points) on 16 vCPUs (AMD EPYC), summing to 42 s.", "r²SCAN relaxation (8 atoms, 240 k-points, 5 steps): 9 s on 16 vCPUs (AMD EPYC).", "r²SCAN single point with band energies, 2 runs (8 atoms, 240 k-points): 8 s (bands at 220 k-points) and 11 s (bands at 605 k-points) on 16 vCPUs (AMD EPYC).", "r²SCAN single point with band energies, 2 runs (8 atoms, 240 k-points): 14 s (bands at 15 k-points) and 15 s (bands at 26 k-points) on 4 vCPUs (AMD EPYC).", "Together these used 28 vCPU-minutes."]}}